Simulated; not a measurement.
{"formula": "Cs2SnF6", "space_group": "P-3m1", "property": "infrared spectrum", "method": {"name": "r²SCAN, from the harmonic vibrations at Γ and the Born charges", "program": "dft", "known_error": "In our tests of r²SCAN on 200 measured infrared and Raman lines of 41 crystals, half of the frequencies were within 1.6% and nine in ten within 7%, soft ones worst, but no intensity was compared with a measurement."}, "notes": ["By symmetry, the optical modes are 3A1g + 4Eg, seen in Raman spectra alone; 3A2u + 4Eu, seen in infrared spectra alone; and A1u + A2g, seen in neither.", "Only a few kinds of bond are examined in naming a mode's motion, so it may also stretch others.", "The lines are at their harmonic, transverse frequencies. Stability away from Γ wasn't calculated. Intensities are areas, averaged over directions and for a mole of the formula as it's written. A relative one has the largest as 100, and is null where symmetry forbids the line. Brackets give the direction of the field that is absorbed. Only the main shares of the kinetic energy are given.", "The values leave out spin–orbit coupling.", "The remaining notes are on the crystal's structure and ground state.", "The gap of a halide in r²SCAN is typically 25 to 35% too narrow, by our tests."], "caution": "The crystal's structure or ground state is in some doubt; see the notes after the results.", "structure": {"cell": {"a": 6.328, "c": 4.998}, "sites": [["Cs", "2d", "1/3", "2/3", 0.3019], ["Sn", "1a", 0, 0, 0], ["F", "6i", 0.1504, 0.8496, 0.7809]], "relaxed_in": "r²SCAN", "starting_structure": "a calculated one from the Materials Project"}, "values": {"infrared_active_lines": 7, "strongest_line_cm-1": 540, "its_intensity_km_per_mol": 564, "total_intensity_km_per_mol": 1483, "highest_polar_longitudinal_frequency_cm-1": 577, "lines": [{"frequency_cm-1": 56, "symmetry": "A1g", "relative_intensity": null, "raman_active": true, "kinetic_energy": "Cs 100%"}, {"frequency_cm-1": 67, "symmetry": "Eg", "relative_intensity": null, "raman_active": true, "kinetic_energy": "Cs 69%, F 31%"}, {"frequency_cm-1": 68, "symmetry": "A2u (∥ c)", "relative_intensity": 10, "raman_active": false, "kinetic_energy": "Cs 47%, Sn 27%, F 26%"}, {"frequency_cm-1": 81, "symmetry": "Eg", "relative_intensity": null, "raman_active": true, "kinetic_energy": "F 69%, Cs 31%", "motion": "turns SnF₆ groups"}, {"frequency_cm-1": 84, "symmetry": "A2g", "relative_intensity": null, "raman_active": false, "kinetic_energy": "F 100%", "motion": "turns SnF₆ groups"}, {"frequency_cm-1": 86, "symmetry": "Eu (⊥ c)", "relative_intensity": 25, "raman_active": false, "kinetic_energy": "Cs 46%, F 29%, Sn 24%"}, {"frequency_cm-1": 161, "symmetry": "Eu (⊥ c)", "relative_intensity": 0, "raman_active": false, "kinetic_energy": "F 100%", "motion": "bends SnF₆ groups"}, {"frequency_cm-1": 180, "symmetry": "A1u", "relative_intensity": null, "raman_active": false, "kinetic_energy": "F 100%", "motion": "bends SnF₆ groups"}, {"frequency_cm-1": 210, "symmetry": "A2u (∥ c)", "relative_intensity": 25, "raman_active": false, "kinetic_energy": "F 71%, Sn 29%", "motion": "bends SnF₆ groups"}, {"frequency_cm-1": 238, "symmetry": "Eg", "relative_intensity": null, "raman_active": true, "kinetic_energy": "F 100%", "motion": "bends SnF₆ groups"}, {"frequency_cm-1": 242, "symmetry": "Eu (⊥ c)", "relative_intensity": 56, "raman_active": false, "kinetic_energy": "F 70%, Sn 30%", "motion": "bends SnF₆ groups"}, {"frequency_cm-1": 245, "symmetry": "A1g", "relative_intensity": null, "raman_active": true, "kinetic_energy": "F 100%", "motion": "bends SnF₆ groups"}, {"frequency_cm-1": 452, "symmetry": "Eg", "relative_intensity": null, "raman_active": true, "kinetic_energy": "F 100%", "motion": "stretches Sn–F antisymmetrically"}, {"frequency_cm-1": 529, "symmetry": "A2u (∥ c)", "relative_intensity": 48, "raman_active": false, "kinetic_energy": "F 80%, Sn 20%", "motion": "stretches Sn–F antisymmetrically"}, {"frequency_cm-1": 540, "symmetry": "Eu (⊥ c)", "relative_intensity": 100, "raman_active": false, "kinetic_energy": "F 78%, Sn 22%", "motion": "stretches Sn–F antisymmetrically"}, {"frequency_cm-1": 556, "symmetry": "A1g", "relative_intensity": null, "raman_active": true, "kinetic_energy": "F 100%", "motion": "stretches Sn–F symmetrically"}]}, "ground_state": {"method": "r²SCAN", "program": "dft", "energy_above_hull_meV_per_atom": 0, "magnetic_order": "none"}, "notes_on_the_results": {"notes": ["The Born charges, as means over directions and each element's atoms, are 1.35 for Cs, 3.60 for Sn and −1.05 for F. A line's dipole needn't follow from the mean Born charges, since their principal values run from −1.41 to −0.80 for F.", "The remaining notes are on the crystal's structure and ground state.", "Learned potentials relaxed some other structures of this formula and put them higher, and DFT didn't calculate them, so one may still be lower."]}, "run_times": {"this_property": ["r²SCAN DFPT Γ-point phonons, permittivity and Born charges with their ground state (9 atoms, 80 k-points, further k-points of its own for the field's response): 11 s on 16 vCPUs (AMD EPYC)."]}}